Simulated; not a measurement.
{"defect": "a vacancy of N", "passivant": "O", "place": "1.4 Å into the Al₀.₂₅Ga₀.₇₅N from interface 1, the metal face, (0001), of Al₀.₂₅Ga₀.₇₅N under Si₃N₄", "stack": "Si₃N₄ on the polar faces of Al₀.₂₅Ga₀.₇₅N", "series": ["the passivants of one N vacancy (at N133, a vacancy of N) in a stack of Si₃N₄ on the polar faces of Al₀.₂₅Ga₀.₇₅N, by the passivant", "O at the N vacancy of Al₀.₂₅Ga₀.₇₅N in a stack of Si₃N₄ on the polar faces of Al₀.₂₅Ga₀.₇₅N, by its depth at interface 1, the metal face, (0001), of Al₀.₂₅Ga₀.₇₅N under Si₃N₄", "O, at the vacancy that N133 leaves in a stack of Si₃N₄ on the polar faces of Al₀.₂₅Ga₀.₇₅N, and in stacks of the same bonding, by the channel's share of Al"], "model": "The clean cell has 292 atoms and is 11.5 × 11.5 Å in the plane. It repeats 12 Å of Al₀.₂₅Ga₀.₇₅N and 11 Å of amorphous Si₃N₄, with no vacuum. In the plane the Al₀.₂₅Ga₀.₇₅N has r²SCAN's lattice constant of GaN (a = 3.184 Å). About a quarter of each plane's cations are Al, at random, but its band edges are an ordered alloy's. The film is one small network of about 3.0 g/cm³, which stands in for the glass. 10% of its atoms are H, which its band edges and permittivity leave out. Interface 1 has ten Ga–N and three Al–N bonds to the film. Interface 2 has seven N–Si bonds to the film, with three threefold N atoms left unbonded to it. Both faces' bonding was chosen by counting electrons, to fill every bond and to offset the crystal's polarisation. In r²SCAN the highest filled level, which lies mostly on N in the film, is 0.5 eV over the channel's valence edge. The cell has one twofold N atom, five fourfold N atoms and one fivefold Si atom. The cell has the bonds of a model of Si₃N₄ on the polar faces of GaN. That is one of 48 networks that were annealed by switching bonds under a model of springs, with 21 H atoms on chosen sorts of site. The learned potential PET-MAD relaxed the lowest, and r²SCAN chose among eight for a low energy, a clean gap, a small field in the channel and a usual density. The cell was aged until 47 anneals and pushes with PET-MAD proposed nothing that r²SCAN put 0.01 eV lower. r²SCAN then relaxed its atoms and its period. A real interface has many local structures, and this is only one.", "method": "Plane-wave PAW DFT in our DFT code, with waves that fade out about a cutoff of 510 eV and end at 561, the one k-point (¼, ¼, ¼) and 0.01 eV of Gaussian smearing. The meta-GGA r²SCAN and the screened hybrid HSE06 each relaxed all the atoms, at a fixed lattice. The learned potential PET-MAD, which knows no charge, relaxed 86 starts of the bare defect and 52 with the passivant, and proposed their forms. Rough neutral single points, and then the relaxed states' orbitals, suggested which charges could be stable with the Fermi level between about 0.0 and 5.2 eV on HSE06's scale below. No charge past ±4 was tried, nor past ±2 in a cell that differs from the clean one only by an O atom or an added H. r²SCAN relaxed the likeliest forms, and any that were built by rule, with the charge +3, +2, +1, 0, −1, −2, −3 or −4 when bare and +1 or 0 with the passivant. In each charge that the bare defect or the passivated one held, it also relaxed any new form among the lowest two that another learned potential found from those forms and 32 or more distortions. For the bare and the passivated defect that search had two rounds, whose starts and forms are counted together, repeats included. The second had more and other distortions, and handed up to twice as many forms to r²SCAN. HSE06 relaxed the lowest of them, and further starts. Each charge's lowest state was then solved again with a free spin and a search for lower electronic states. A charge counts only if it stays at the defect, and its periodic images are removed by this study's own solution of Komsa and Pasquarello's model for layered dielectrics. The single points are only of the charges that HSE06 holds. So small a cell can't show a shallow level. A layer's band edges are calculated apart, in the same functional on a k-mesh, and lined up by the potential at its inner atoms. They are the bulk material's, and lack a thin layer's confinement, though a monolayer's are those of the lone sheet. A crystal's have r²SCAN's shift from spin–orbit coupling, which nothing else has, and a glass's lie in the tails of its bands. No energy has vibrations or temperature.", "known_errors": "Against 10 measured activation energies of H₂'s reaction with dangling bonds and of the H's loss, with zero-point terms, HSE06 was 0.35 eV off on average (16% of their size). That missed our marks, but beat predicting no change between like cases. The others' mean misses were: HISS 0.36 eV (17%), r²SCAN 0.39 eV (18%). At the Si and Ge of a channel, its barriers counted from H₂ in the gas were on average 0.33 eV too low (21%), and its energies to free an H atom 0.48 eV too high (18%). Some of the measured barriers count from H₂ dissolved in the oxide, which could move that first error by 0.1 eV (6%) either way. Those are all in Si, SiGe, SiC or SiO₂, and no other material's, passivant's or step's energy was checked. r²SCAN's anharmonic X–H stretches were on average 2.6% from 12 measured ones, some of them on free surfaces. That failed our check, as it did no better between like cases than predicting no change. Against 10 measured levels of dangling bonds at Si and SiC under SiO₂, HSE06 was 0.58 eV off on average (28% of the gap). That failed our check, as it did no better between like cases than predicting no change. On Si its +1/0 levels were on average 0.31 eV too low (28%), and its 0/−1 levels 0.13 eV too high (12%). On SiC those of a C adatom over a second-layer C, which may not be the measured centre, were 2.01 eV too high (62%). On the hollow site, which was tried afterwards, its +1/0 level was 0.43 eV too low (13%), and its 0/−1 level 0.92 eV too high (28%). Against 46 measured levels of main-group defects in bulk crystals, placed in the middle of such stacks' channels, HSE06 gave a value for 43, and was 0.13 eV off on average (7% of the gap). That missed our marks, but beat predicting no change between like cases. Against 24 measured levels of transition metals placed likewise, HSE06 was 0.18 eV off on average (13% of the gap). That passed our check. Against 9 measured levels in insulators, which are less surely assigned, HSE06 gave a value for 7, and was 0.54 eV off on average (8% of the insulator's calculated gap), mostly too low. That missed our marks, but beat predicting no change between like cases. Against 36 measured valence offsets at insulators, HSE06 was 0.73 eV off on average (36% of their size), mostly too low. That missed our marks, but beat predicting no change between like cases. HSE06's isotropic hyperfine couplings were a median of 22% from 9 measured ones. That missed our marks, but beat predicting no change between like cases. This stack's HSE06 barrier for holes from Al₀.₂₅Ga₀.₇₅N into amorphous Si₃N₄, at its (0001) face, is 0.83 eV (19% of the latter layer's calculated gap) under one laboratory's measurement. This stack's HSE06 barrier for electrons from Al₀.₂₅Ga₀.₇₅N into amorphous Si₃N₄, at its (0001) face, is 0.70 eV (94%) over one laboratory's measurement. At the nitride's K centre (a dangling bond on Si with three N behind it), HSE06 had the neutral's spin on that Si, as measured, at 6 of 6 sites, and the measured negative U at 2 of 6 sites (with no value at 1). The mean of its two levels was 1.22 eV too low (27% of the gap). This is no independent check. A 4×4 k-mesh moved r²SCAN's formation energies of seven defects by up to 0.03 eV (about 1%) in a stack on Si that is 12 Å wide, and a Si vacancy's by 0.18 eV (about 5%) in one of 11 Å. The search for forms had one round unless the method says two, and it can miss a lower one, above all in a glass. After one round, a harder search put some charge over 0.1 eV lower in r²SCAN in 18 of 70 random defects, by 0.55 eV on average (19% of those formation energies) and up to 1.3. After two, a third round did so in 8 of 50 others, by 0.47 eV on average (23% of those formation energies) and up to 1.0. A state with fewer than two unpaired electrons had our DFT code's light search for lower electronic states, and its standard one lowered none of 180 such states. In 139 defects, VASP's r²SCAN levels on the same structures differed by 0.02 eV on average (0.8% of the first layer's HSE06 gap). In 73 cases drawn at random, a wider search from another seed found a passivated form over 0.1 eV lower in r²SCAN for 21, by up to 3.44 eV (74% of its binding energy). In 69 cases, VASP's r²SCAN binding energy on the same structures differed by 0.03 eV on average (0.5%).", "notes": ["In HSE06 the valence band of amorphous Si₃N₄ reaches into the gap of Al₀.₂₅Ga₀.₇₅N, to 0.75 eV, so a level or a Fermi level under that lies in that band.", "With the passivant: At a level outside the gap of Al₀.₂₅Ga₀.₇₅N, one of the two charges would in time give its carrier to those bands. It stays at the defect here, since this thin cell's gap is wider or its own atoms hold it."], "conventions": "Edges, levels and orbitals count from each functional's own valence edge of Al₀.₂₅Ga₀.₇₅N, where that layer comes nearest to the bare defect. A built-in field makes that edge vary with depth, which moves any energy that changes the charge. A binding energy is what it takes to remove the passivant, and a reaction energy is negative where passivation gives energy off. An energy at an edge or at mid-gap has the Fermi level there in Al₀.₂₅Ga₀.₇₅N, and each defect in its lowest held charge. Atoms keep their numbers in the clean stack, added ones follow those, and z runs across the layers. Each near atom is at its periodic image nearest the defect, so a bond may cross the cell's edge. An IAO charge is an atom's charge in our DFT code's intrinsic atomic orbitals.", "band_edges_eV": {"HSE06": {"Al₀.₂₅Ga₀.₇₅N": {"valence": 0.0, "conduction": 3.72}, "amorphous Si₃N₄": {"valence": 0.75, "conduction": 5.2}}, "HISS": {"Al₀.₂₅Ga₀.₇₅N": {"valence": 0.0, "conduction": 4.6}, "amorphous Si₃N₄": {"valence": 0.68, "conduction": 5.96}}, "TASK": {"Al₀.₂₅Ga₀.₇₅N": {"valence": 0.0, "conduction": 3.68}, "amorphous Si₃N₄": {"valence": 0.84, "conduction": 5.36}}, "r²SCAN": {"Al₀.₂₅Ga₀.₇₅N": {"valence": 0.0, "conduction": 2.9}, "amorphous Si₃N₄": {"valence": 0.81, "conduction": 4.36}}, "G₀W₀ from HSE06, in the bulk crystal, on HSE06's scale, with no like correction to the defect's levels": {"known_error": "G₀W₀'s edges aren't shown to be better than the hybrids'. It has no vertex terms or vibrations, its gap of Si is 1.41 eV, or 26% over the 1.12 measured at room temperature, and a start from r²SCAN made seven crystals' gaps 6 to 15% narrower.", "Al₀.₂₅Ga₀.₇₅N": {"valence": -0.83, "conduction": 3.66}}}, "binding_energy_eV": {"against a free O atom": {"with both in charge +1": {"HSE06": 7.77, "HISS": 8.06, "r²SCAN": 8.11}, "with both in charge −1": {"HSE06": 6.45, "HISS": 6.92}, "at the valence edge": {"HSE06": 6.47, "HISS": 5.89, "r²SCAN": 7.93}, "at mid-gap": {"HSE06": 7.77, "HISS": 8.06, "r²SCAN": 8.11}, "at the conduction edge": {"HSE06": 7.07, "HISS": 6.92, "r²SCAN": 7.81}}}, "reaction_energy_at_mid-gap_eV": {"exchanging atoms with O₂ molecules": {"HSE06": -5.05, "HISS": -5.53, "r²SCAN": -5.28}, "from H₂O, giving off H₂": {"HSE06": -2.44, "HISS": -2.77, "r²SCAN": -2.8}}, "effect on the gap of Al₀.₂₅Ga₀.₇₅N": {"bare, it has a deep level in the gap; with the passivant, it has the charge +1 across the gap, as a fixed charge or an ionised donor": ["HSE06", "TASK", "r²SCAN"], "bare, it has a deep level in the gap; with the passivant, it has a deep level in the gap": ["HISS"]}, "lowest_held_charges_as_the_Fermi_level_rises_through_that_gap": {"bare": {"HSE06": ["+3", "+1", "0", "−1"], "HISS": ["+3", "+1", "0", "−1"], "TASK": ["+3", "+1", "0", "−1"], "r²SCAN": ["+3", "+1", "0"]}, "passivated": {"HSE06": ["+1"], "HISS": ["+1", "−1"], "TASK": ["+1"], "r²SCAN": ["+1"]}}, "charge_transition_levels_eV": {"bare": {"+3/+2, which are never the lowest together in HSE06": {"HSE06": 0.74, "HISS": 1.18, "TASK": 0.24, "r²SCAN": 0.14}, "+3/+1": {"HSE06": 0.65, "HISS": 1.08, "TASK": 0.11, "r²SCAN": 0.09}, "+2/+1, which are never the lowest together in HSE06": {"HSE06": 0.55, "HISS": 0.99, "TASK": -0.02, "r²SCAN": 0.04}, "+1/0": {"HSE06": 3.26, "HISS": 3.81, "TASK": 2.85, "r²SCAN": 2.6}, "0/−1": {"HSE06": 3.48, "HISS": 4.02, "TASK": 3.09, "r²SCAN": 2.9}}, "passivated": {"+1/−1": {"HSE06": 4.03, "HISS": 4.48, "TASK": 3.72}}}, "agreement_of_the_functionals": {"spread_of_the_binding_energy_at_mid-gap": "0.34 eV, or 4% of HSE06's binding energy", "all_give_the_reaction_with_the_elements_one_sign": true}, "bare_at_mid-gap_in_HSE06": [{"charge": "+1", "net_spin_moment_mu_B": 0, "atoms": [{"atom": "Ga118", "bonds_angstrom": {"N102": 1.946, "N104": 1.955, "N101": 1.956}, "bond_angles_degrees": [108.6, 110.1, 111.8], "iao_charge": 0.63, "iao_charge_in_the_clean_stack": 0.85}, {"atom": "Ga147", "bonds_angstrom": {"N238": 1.9, "N134": 1.931, "N131": 1.936}, "bond_angles_degrees": [105.8, 112.6, 113.4], "iao_charge": 0.67, "iao_charge_in_the_clean_stack": 0.84}, {"atom": "Ga146", "bonds_angstrom": {"N243": 1.911, "N128": 1.922, "N130": 1.951}, "bond_angles_degrees": [105.9, 108.5, 118.1], "iao_charge": 0.71, "iao_charge_in_the_clean_stack": 0.86}, {"atom": "Ga149", "bonds_angstrom": {"N253": 1.863, "N135": 1.9, "N123": 1.919}, "bond_angles_degrees": [108.7, 113.0, 118.0], "iao_charge": 0.77, "iao_charge_in_the_clean_stack": 0.84}], "distances_across_the_defect_angstrom": {"Ga118–Ga147": 2.98, "Ga118–Ga146": 3.03, "Ga147–Ga146": 3.09, "Ga118–Ga149": 3.24, "Ga147–Ga149": 3.32, "Ga146–Ga149": 3.37}, "largest_move_of_a_host_atom_angstrom": {"within 5 Å": 0.16, "beyond": 0.05}, "localised_orbitals": [{"eV": 3.65, "spin": "both", "filling": 0.0, "share_on_the_near_atoms": 0.69, "largest_shares": {"Ga149": 0.2, "Ga146": 0.13, "N135": 0.06, "Ga118": 0.05}}, {"eV": 4.14, "spin": "both", "filling": 0.0, "share_on_the_near_atoms": 0.67, "largest_shares": {"Ga147": 0.17, "Ga149": 0.1, "Ga146": 0.08, "Ga118": 0.06}}, {"eV": 4.19, "spin": "both", "filling": 0.0, "share_on_the_near_atoms": 0.37, "largest_shares": {"Ga147": 0.07, "Ga118": 0.06, "Ga146": 0.06, "Ga149": 0.03}}], "included_correction_for_periodic_images_eV": 0.12}], "passivated_in_HSE06": [{"charge": "+1", "net_spin_moment_mu_B": 0, "atoms": [{"atom": "O293", "bonds_angstrom": {"Ga118": 1.976, "Ga147": 2.009, "Ga146": 2.021, "Ga149": 2.055}, "bond_angles_degrees": [106.6, 109.1, 109.2, 110.4, 110.5, 111.0], "iao_charge": -0.71}], "new_bonds_angstrom": {"Ga118–O293": 1.98, "Ga146–O293": 2.02, "Ga147–O293": 2.01, "Ga149–O293": 2.05}, "largest_move_of_a_host_atom_angstrom": {"within 5 Å": 0.1, "beyond": 0.04}, "included_correction_for_periodic_images_eV": 0.12, "near_atoms_angstrom": {"O293": [0.0, 0.0, 0.0], "Ga118": [-0.03, -0.02, -1.98], "Ga147": [-1.41, 1.27, 0.66], "Ga146": [-0.5, -1.83, 0.69], "Ga149": [1.85, 0.55, 0.71], "N238": [-1.36, 0.87, 2.5], "N243": [-0.24, -1.61, 2.56], "N104": [1.76, 0.53, -2.42], "N253": [1.65, 0.42, 2.56], "N102": [-1.39, 1.25, -2.45], "Si198": [0.06, 0.03, 3.09], "N101": [-0.51, -1.82, -2.47], "N134": [-0.89, 3.02, 0.13], "N130": [0.86, -3.05, 0.03], "N131": [-3.12, 0.7, -0.01], "N123": [3.12, -0.74, 0.03], "N128": [-2.21, -2.37, 0.02]}}, {"charge": "−1", "net_spin_moment_mu_B": 0, "atoms": [{"atom": "O293", "bonds_angstrom": {"Ga146": 1.861, "Ga118": 1.866, "Ga147": 1.891}, "bond_angles_degrees": [112.2, 116.9, 119.2], "iao_charge": -0.75}, {"atom": "N135", "bonds_angstrom": {"Ga149": 1.842, "Ga120": 1.863, "Ga150": 1.863}, "bond_angles_degrees": [109.9, 116.8, 119.0], "iao_charge": -0.91, "iao_charge_in_the_clean_stack": -0.83}, {"atom": "Ga142", "bonds_angstrom": {"N126": 2.03, "N240": 2.091, "N121": 2.1, "Ga149": 2.401}, "bond_angles_degrees": [92.2, 99.2, 107.1, 108.1, 116.3, 127.0], "iao_charge": 0.5, "iao_charge_in_the_clean_stack": 0.89}], "new_bonds_angstrom": {"Ga118–O293": 1.87, "Ga142–Ga149": 2.4, "Ga146–O293": 1.86, "Ga147–O293": 1.89}, "broken_bonds_angstrom": {"N135–Ga142": 3.16}, "largest_move_of_a_host_atom_angstrom": {"within 5 Å": 1.0, "beyond": 0.33}, "localised_orbitals": [{"eV": 2.5, "spin": "both", "filling": 1.0, "share_on_the_near_atoms": 0.47, "largest_shares": {"N135": 0.25, "Ga142": 0.23, "Ga149": 0.15, "N126": 0.07}}], "included_correction_for_periodic_images_eV": 0.12}], "higher_forms_with_the_passivant": {"charge −1": {"HSE06": [{"eV_higher": 0.36, "net_spin_moment_mu_B": 0, "new_bonds_angstrom": {"Ga118–O293": 1.84, "Ga146–O293": 1.84, "Ga147–O293": 1.91}}]}}, "charges_tried_and_not_held_with_the_passivant": {"HSE06": {"0": "an electron lay in the stack's own empty states, wholly or in part"}, "r²SCAN": {"0": "an electron lay in the stack's own empty states, wholly or in part"}}, "run_times": ["r²SCAN relaxation in our DFT code, 33 runs (291 to 292 atoms): 58 to 1,648 s each on 16 vCPUs (AMD EPYC, AMD EPYC 9755, Intel Xeon, Intel Xeon 6975P-C).", "search of the defect's forms with the learned potential PET-MAD, 4 runs (291 to 292 atoms): 217 to 420 s each on 16 vCPUs (AMD EPYC, Intel Xeon).", "r²SCAN single point with a search for lower states in our DFT code, 6 runs (291 to 292 atoms): 137 to 422 s each on 16 vCPUs (AMD EPYC, Intel Xeon).", "r²SCAN rough single points on the proposed forms in our DFT code, 10 runs (291 to 292 atoms): 100 to 405 s each on 16 vCPUs (AMD EPYC, AMD EPYC 9755, Intel Xeon).", "relaxations with a learned potential, and not DFT, 12 runs (291 to 292 atoms): 4 to 14 s each on one shared H100.", "HSE06 relaxation in our DFT code, 4 runs (291 to 292 atoms): 342 to 893 s each on 16 vCPUs (AMD EPYC, Intel Xeon).", "HSE06 single point with a search for lower states in our DFT code (292 atoms): 37 s on one H200.", "HSE06 relaxation in our DFT code, 3 runs (291 atoms): 891 to 1,294 s each on 32 vCPUs (AMD EPYC, Intel Xeon).", "HSE06 single point with a search for lower states in our DFT code, 5 runs (291 atoms): 684 to 886 s each on 32 vCPUs (AMD EPYC, Intel Xeon).", "HISS single point with a search for lower states in our DFT code, 5 runs (291 atoms): 1,173 to 1,527 s each on 32 vCPUs (AMD EPYC 9755, Intel Xeon).", "HISS single point with a search for lower states in our DFT code (292 atoms): 59 s on one H200.", "TASK single point with a search for lower states in our DFT code, 6 runs (291 to 292 atoms): 134 to 635 s each on 16 vCPUs (AMD EPYC, AMD EPYC 9755, Intel Xeon 6975P-C, Intel Xeon Platinum 8488C).", "r²SCAN relaxation in our DFT code, 7 runs (292 atoms): 13 to 17 s each on one H100.", "r²SCAN single point with a search for lower states in our DFT code (292 atoms): 12 s on one H100.", "HSE06 relaxation in our DFT code, 5 runs (292 atoms): 20 to 62 s each on one H100.", "HSE06 single point with a search for lower states in our DFT code, 2 runs (292 atoms): 36 to 37 s each on one H100.", "HISS single point with a search for lower states in our DFT code, 2 runs (292 atoms): 58 to 73 s each on one H100.", "TASK single point with a search for lower states in our DFT code, 2 runs (292 atoms): 13 to 18 s each on one H100."]}